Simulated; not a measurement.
{"what": "The least recoil energy that knocks AlCl off a surface, as in sputtering and in the ion step of plasma atomic layer etching", "surface": "a rearranged form of amorphous Al₂O₃ with OH, then modified (OH replaced by Cl: 1 in the cell, or 0.9 per nm²)", "kick": "It's given to the group AlCl, led by its Al, along the outward normal. All its atoms get the same velocity, whereas a real collision usually hits one. Of a recoil of the Al alone, only 43% would be the motion of the group as a whole, so its threshold could be quite different.", "series": "Other records change the material, its ending, the modifier, its coverage, the kicked atoms or the angle.", "method": "Born–Oppenheimer molecular dynamics in plane-wave PAW DFT, with r²SCAN in VASP, a cutoff of 400 eV and no dipole correction. It has Γ alone, Gaussian smearing of 0.08 eV, whose free energy it follows, and the PAW files Al, Cl, H and O.", "search": "The kicked atoms are given one common velocity, and the rest start still, at 0 K. Velocity Verlet moves them on VASP's forces, with no thermostat and a time step that keeps each move under about 0.1 Å. As bonds stretch, the electrons are solved again from spin-polarised starts, and a lower state is taken. A trial near the threshold then goes back to about where that state became the lower. The energy that it still gains is added to the outward motion of the kicked atoms and their ligands. A trial ends once the leading atom has turned back, or has come clear, with whatever it carries, by 2.5 Å more than the covalent radii's sum and at least 4 Å, or by 0.8 Å less once it's over the whole slab and pulled by under 0.2 eV/Å. One that does neither in 1.6 ps or 700 steps, or that nears the slab's next image, counts as not leaving. One that is clear counts as leaving if it has energy to spare. That is its kinetic energy along the normal, less the binding that remains and the numerical drift of the total energy, of which a hot molecule, or one with atoms that weren't kicked, is charged only its rise's share. The binding comes from the slab and the fragment calculated apart, each neutral and as it stands. Kicks are tried until one that takes it off and one that doesn't lie within 6%. That assumes that a stronger kick never does less, which can fail where the atom runs into others or can take them with it. Where that seemed likely, a weaker kick was tried too.", "limits": "This is one site and one direction, and counts only the first flight. What leaves is taken to be neutral, and the electrons stay in their lowest state that was found. Their total spin is free to change, which a real flight may be too quick for, and would then cost more. There are no vibrations, which would spread the threshold, and no spin–orbit coupling, which would lower it for a heavy open-shell atom. It isn't the ion energy at which sputtering begins, since an ion passes on only part of its energy, and that has to be turned outwards.", "check_against_measurements": "Three thresholds in r²SCAN were checked against electron-beam damage. A threshold's largest part is the energy to free an atom, which was checked by 24 elements' cohesive energies, without zero-point or spin–orbit terms. In r²SCAN those are a mean of 0.36 eV (6%) off, and the differences between elements 0.51 eV (25%), of which 94% have the right sign. The three thresholds meet the marks that were set beforehand, and those differences miss theirs, of 20%. Neither check has a surface of this sort, so it's unchecked.", "slab": "Al₃₆ClH₁₃O₆₀, over 111 Å². The slab was cut from a glass that the learned potential PET-MAD-S 1.6 quenched from the melt, and that r²SCAN+rVV10 relaxed to zero stress. Its lower part is held, and carries three split water molecules. That potential placed the water, and annealed the slab, and r²SCAN+rVV10 then chose among several forms. This is one patch of 1.1 nm² of one glass, whose sites differ from each other and from other patches'. All that, and any count in its name, describes the surface as it was first made. A further search with nothing added, on learned potentials and then in DFT, found a rearranged form, which is the start here. Its energy against the first, in eV a cell, is -0.96 in r²SCAN+rVV10, -0.97 in RPBE and -1.06 in rev-vdW-DF2. Back bonds broken: 7 Al–O. New ones: 8 Al–O. It has 2 fewer OH and 1 more H₂O. Some H has gone into the slab, down to 3.7 Å under its top cation. A real surface needn't have this form. The modified layer is the lowest, in r²SCAN+rVV10 in our DFT code, of those that learned potentials proposed after 4,692 trial structures. A plasma leaves a layer that is less ordered, and often thicker. Its lattice is r²SCAN+rVV10's, from our DFT code. Its free atoms were relaxed in r²SCAN in VASP, to a largest force of 0.03 eV/Å.", "threshold_in_r²SCAN": {"eV": 29.6, "between_eV": [28.8, 30.42], "found": "as the middle of those two kicks, to within 2.7%", "the_Al_leaves_just_above_it_as": "Al"}, "doubts": ["Some of these results are doubtful; see the notes after them."], "the_kicked_atoms": {"about": "In r²SCAN, before the kick. Bonds are judged by distance, up to 1.25 times the covalent radii's sum, but none is counted between a compound's cations, and only one for an H on a non-metal. Bader's charges scatter by about 0.1 e between like atoms.", "kicked_mass_Da": 62.4, "depth_of_the_Al_under_the_highest_atom_Å": 2.58, "bonds_to_the_rest_Å": {"Al–O": [1.79, 1.81, 1.82]}, "bonds_within_the_group_Å": {"Al–Cl": [2.17]}, "Bader_charges_e": {"the_kicked_Al": 2.45, "the_whole_group": 1.64, "mean_of_the_atoms_that_hold_it": {"O": -1.66}}, "the_slab's_gap_on_these_k_points_eV": 4.25}, "frozen_removal_energy": {"about": "The energy to take the kicked atoms far away with every atom frozen, theirs and the slab's, as single points on the r²SCAN structure. The slab and the free atoms are each neutral, and each the lowest that a few starting spins led to. The other methods start from r²SCAN's electronic states, and only rVV10 has long-range dispersion. Nothing relaxes, so it's more than a desorption energy.", "eV": {"r²SCAN": 11.58, "r²SCAN+rVV10": 11.85, "PBEsol": 11.12, "RPBE": 9.74, "HSE06": 11.53}, "the_methods": "agree that it costs energy", "spread_eV": 2.11, "spread_%_of_r²SCAN's": 18.2, "moments_in_r²SCAN_μB": {"free AlCl": 0, "the slab that is left": 2.0}}, "trials_in_r²SCAN": [{"kick_eV": 16.52, "outcome": "the Al turned back", "after_fs": 185, "steps_calculated": 136, "highest_rise_of_the_group's_centre_Å": 4.26, "gained_by_changes_of_spin_state_eV": 0.03, "drift_of_the_total_energy_%_of_the_kick": 1.9}, {"kick_eV": 20.65, "outcome": "the Al turned back", "kicked_atoms_that_tore_off_the_Al": ["Cl"], "others_that_flew_clear_and_were_taken_out": ["Cl, with 2.14 eV along the normal"], "after_fs": 165, "steps_calculated": 124, "highest_rise_of_the_group's_centre_Å": 4.62, "gained_by_changes_of_spin_state_eV": 0.02, "drift_of_the_total_energy_%_of_the_kick": 1.0}, {"kick_eV": 25.81, "outcome": "the Al turned back", "kicked_atoms_that_tore_off_the_Al": ["Cl"], "others_that_flew_clear_and_were_taken_out": ["Cl, with 5.6 eV along the normal"], "after_fs": 130, "steps_calculated": 108, "highest_rise_of_the_group's_centre_Å": 4.63, "gained_by_changes_of_spin_state_eV": 0.02, "drift_of_the_total_energy_%_of_the_kick": 0.4}, {"kick_eV": 28.8, "outcome": "the Al turned back", "kicked_atoms_that_tore_off_the_Al": ["Cl"], "others_that_flew_clear_and_were_taken_out": ["Cl, with 7.32 eV along the normal"], "after_fs": 171, "steps_calculated": 161, "highest_rise_of_the_group's_centre_Å": 5.42, "gained_by_changes_of_spin_state_eV": 0.01, "drift_of_the_total_energy_%_of_the_kick": 0.6}, {"kick_eV": 30.42, "outcome": "Al leaves", "kicked_atoms_that_tore_off_the_Al": ["Cl"], "others_that_flew_clear_and_were_taken_out": ["Cl, with 6.41 eV along the normal"], "after_fs": 134, "steps_calculated": 116, "highest_rise_of_the_group's_centre_Å": 7.12, "kinetic_energy_along_the_normal_eV": 2.36, "binding_that_remains_eV": 1.05, "spare_eV": 1.31, "gained_by_changes_of_spin_state_eV": 0.02, "drift_of_the_total_energy_%_of_the_kick": 0.0}, {"kick_eV": 32.13, "outcome": "AlCl leaves", "after_fs": 101, "steps_calculated": 95, "highest_rise_of_the_group's_centre_Å": 7.34, "kinetic_energy_along_the_normal_eV": 12.53, "binding_that_remains_eV": 0.31, "spare_eV": 12.19, "gained_by_changes_of_spin_state_eV": 0.03, "drift_of_the_total_energy_%_of_the_kick": 0.1}, {"kick_eV": 40.01, "outcome": "AlCl leaves", "after_fs": 59, "steps_calculated": 67, "highest_rise_of_the_group's_centre_Å": 5.5, "kinetic_energy_along_the_normal_eV": 23.21, "binding_that_remains_eV": 0.08, "spare_eV": 23.07, "gained_by_changes_of_spin_state_eV": 0.04, "drift_of_the_total_energy_%_of_the_kick": 0.2}], "the_slowest_flight_that_left": {"about": "In r²SCAN, after the kick of 30.42 eV. The rise, the kinetic energy and the pull are along the normal, for the centre of mass of the kicked atoms with any ligands that hung on them, less any that have broken away. Their moment is that within the PAW spheres, which hold only part of it.", "columns": ["fs", "rise_Å", "kinetic_energy_eV", "the_cell's_potential_energy_eV", "pull_back_eV_per_Å", "moment_μB"], "rows": [[5.58, 0.54, 28.81, 1.58, 5.24, 0.0], [11.24, 1.06, 25.65, 4.38, 6.63, 0.0], [17.04, 1.55, 22.35, 6.98, 6.39, 0.0], [23.05, 2.04, 19.53, 8.97, 4.99, 0.15], [30.05, 2.56, 17.31, 10.42, 3.59, 0.29], [36.45, 3.02, 15.81, 11.73, 3.05, 0.4], [44.51, 3.57, 14.22, 12.9, 2.85, 0.5], [51.45, 4.02, 12.91, 13.68, 2.93, 0.53], [59.9, 4.54, 11.6, 14.21, 1.98, 0.39], [68.93, 5.07, 10.77, 14.21, 1.13, 0.37], [76.82, 5.52, 10.34, 14.44, 0.84, 0.35], [86.18, 6.04, 9.95, 16.2, 0.74, 0.33], [119.61, 6.51, 2.41, 17.77, -0.07, 0.0], [131.35, 7.0, 2.39, 17.56, 0.26, 0.08]], "hardest_pull_eV_per_Å": 6.69, "at_a_rise_of_Å": 1.22, "as_Al_comes_clear": {"angle_from_the_normal_deg": 30, "kinetic_energy_of_its_sideways_motion_eV": 0.78, "kinetic_energy_of_the_slab_eV": 2.98, "largest_move_of_an_atom_of_the_slab_Å": 1.55}}, "tests_of_the_method": {"The frozen removal energy in r²SCAN on a shifted 2×2 mesh": {"eV": 11.6, "difference_eV": 0.02, "difference_%": 0.1}}, "structure": {"about": "In Å, with atoms counted from 0.", "cell": [[10.363, 0.0, 0.0], [-0.074, 10.699, 0.0], [0.0, 0.0, 25.9]], "symbols": ["Al", "Al", "O", "O", "O", "Al", "O", "Al", "O", "O", "O", "Al", "O", "O", "O", "Al", "O", "Al", "Al", "Al", "Al", "O", "O", "O", "O", "Al", "O", "O", "O", "Al", "O", "Al", "O", "Al", "Al", "O", "O", "O", "O", "Al", "O", "O", "Al", "O", "H", "H", "O", "H", "H", "O", "H", "H", "Al", "Al", "O", "O", "O", "O", "O", "Al", "O", "Al", "Al", "O", "O", "Al", "O", "Al", "Al", "Al", "O", "Al", "O", "O", "Al", "O", "O", "Al", "Al", "O", "Al", "O", "Al", "Al", "Al", "Al", "Al", "O", "O", "O", "O", "O", "O", "O", "O", "O", "O", "O", "H", "O", "O", "O", "H", "H", "O", "H", "H", "H", "H", "Cl"], "positions": [[1.776, 5.05, 4.104], [1.059, 2.227, 4.485], [7.309, 9.059, 3.923], [9.895, 2.857, 3.856], [2.843, 6.349, 4.106], [8.641, 10.293, 4.097], [2.407, 3.369, 4.13], [9.449, 4.684, 4.081], [7.394, 1.112, 4.008], [9.609, 8.793, 4.656], [0.419, 4.942, 5.326], [3.141, 7.388, 5.432], [5.21, 2.731, 4.013], [3.776, 9.044, 5.201], [1.708, 0.529, 4.281], [8.071, 7.672, 4.858], [9.387, 0.712, 5.424], [8.473, 2.212, 4.85], [3.864, 3.176, 5.336], [5.698, 9.097, 4.78], [2.936, 10.63, 5.5], [1.593, 7.613, 6.329], [4.031, 1.361, 5.509], [7.882, 4.029, 4.639], [8.667, 6.339, 3.703], [10.305, 8.272, 6.16], [9.011, 7.104, 6.36], [6.329, 7.542, 5.528], [4.096, 6.629, 6.674], [0.954, 4.024, 6.782], [0.801, 2.328, 6.245], [0.226, 0.58, 6.739], [2.728, 4.054, 6.619], [5.694, 1.061, 4.626], [6.879, 4.149, 6.114], [1.936, 10.629, 6.955], [9.971, 9.604, 7.252], [5.972, 10.427, 5.972], [5.134, 4.168, 6.174], [5.875, 6.843, 7.183], [7.274, 5.504, 7.122], [7.605, 2.534, 6.503], [4.009, 4.947, 7.604], [0.467, 5.129, 2.828], [0.559, 4.656, 2.0], [9.216, 6.821, 3.071], [5.081, 10.394, 3.52], [5.632, 10.403, 2.731], [5.85, 3.325, 3.611], [9.748, 10.666, 2.761], [9.607, 0.713, 2.198], [1.074, 0.032, 3.696], [8.953, 5.983, 7.775], [1.763, 7.215, 8.046], [10.014, 4.482, 7.882], [5.202, 5.761, 8.67], [2.46, 5.698, 8.548], [9.822, 1.298, 8.271], [0.065, 7.076, 8.521], [5.991, 10.044, 7.667], [4.192, 3.151, 8.422], [10.233, 4.346, 9.677], [2.732, 10.358, 8.503], [8.688, 5.621, 9.678], [2.448, 8.635, 8.896], [9.07, 9.978, 8.779], [6.179, 8.337, 8.218], [8.015, 1.76, 8.028], [6.185, 2.719, 10.628], [0.458, 1.651, 9.914], [4.533, 10.518, 8.614], [4.949, 5.643, 10.413], [2.113, 11.677, 9.478], [6.906, 2.492, 9.096], [3.185, 2.658, 9.818], [3.619, 4.249, 10.697], [8.57, 8.465, 9.672], [6.817, 8.32, 9.904], [2.692, 8.322, 10.667], [7.604, 0.013, 8.197], [8.764, 2.845, 12.081], [-0.759, 2.928, 10.561], [2.328, 5.341, 10.287], [4.837, -0.008, 10.438], [7.878, 10.827, 11.337], [9.895, 7.116, 10.281], [7.599, 5.666, 11.142], [1.162, 12.14, 11.713], [11.013, 5.619, 10.69], [3.394, 6.729, 10.859], [3.613, -0.974, 11.159], [7.374, 1.802, 11.718], [8.37, 4.537, 12.454], [8.851, 6.915, 11.828], [1.444, 3.305, 9.559], [4.673, 1.739, 10.697], [6.242, 4.443, 11.035], [6.311, 6.918, 10.828], [5.114, 2.836, 8.383], [9.404, 10.842, 10.395], [0.874, 8.288, 11.045], [6.424, 9.968, 10.655], [1.814, 11.431, 11.829], [9.075, 5.056, 12.872], [9.767, 2.139, 13.312], [8.618, 7.706, 12.339], [0.577, 12.302, 12.519], [9.414, 1.479, 13.919], [0.48, 9.158, 11.232], [8.288, 9.817, 13.212]], "held_atoms": [0, 1, 2, 3, 4, 5, 6, 7, 8, 9, 10, 11, 12, 13, 14, 15, 16, 17, 18, 19, 20, 21, 22, 23, 24, 25, 26, 27, 28, 29, 30, 31, 32, 33, 34, 35, 36, 37, 38, 39, 40, 41, 42, 43, 44, 45, 46, 47, 48, 49, 50, 51], "kicked_atoms": [84, 109], "direction_of_the_kick": [0, 0, 1], "moves_of_over_0.2_Å_by_the_end_of_the_trial_at_30.42_eV": {"O 60": [0.16, 0.16, 0.21], "Al 61": [0.0, -0.27, 0.24], "O 63": [-0.05, -0.47, 0.16], "Al 68": [0.06, -0.12, 0.22], "Al 69": [0.34, -0.29, 0.08], "O 72": [0.29, 0.14, -0.16], "O 73": [0.23, -0.08, 0.29], "Al 80": [0.25, -0.16, 0.45], "O 81": [0.25, -0.56, 0.43], "Al 84": [0.43, 2.44, 7.12], "O 87": [0.47, -0.61, -0.04], "O 88": [-0.08, -0.1, 0.17], "O 90": [-0.31, 0.13, 0.0], "O 91": [-0.37, 0.29, 0.62], "O 92": [0.34, -0.15, 0.1], "O 94": [0.01, -0.05, 0.33], "O 96": [-0.05, -0.06, 0.24], "H 98": [-0.11, -0.13, -0.13], "O 99": [1.28, -0.62, -0.62], "O 101": [-0.5, -0.35, -0.02], "H 102": [0.57, -0.71, -0.31], "H 103": [0.37, -0.04, -0.19], "O 104": [-0.54, -0.08, 0.83], "H 105": [0.0, -0.18, 0.16], "H 106": [0.75, -0.68, 0.06], "H 107": [0.6, 0.06, 0.48], "H 108": [0.0, 0.38, -0.75], "Cl 109": [-0.48, 1.41, 9.27]}}, "notes_on_the_results": {"doubts": ["A kick of 20.65 eV already tears Cl off the Al, which stays. So the kick that the Al needs doesn't show how strongly it's held."]}, "run_times": ["r²SCAN relaxation in VASP (110 atoms): 351 s on 32 vCPUs (AMD EPYC).", "single point in VASP (r²SCAN), 7 runs (108 to 110 atoms): 71 to 1,796 s each on 32 vCPUs (AMD EPYC, Intel Xeon).", "single points of a free atom or molecule in VASP, in several spin states (r²SCAN), 4 runs (1 to 2 atoms): 30 to 47 s each on 16 vCPUs (AMD EPYC, Intel Xeon).", "a leg of a r²SCAN trajectory in VASP, 27 runs (110 atoms): 1,789 to 6,419 s each on 32 vCPUs (AMD EPYC, Intel Xeon).", "single points in VASP (r²SCAN, r²SCAN+rVV10, PBEsol, RPBE), 2 runs (108 to 110 atoms): 133 to 433 s each on 32 vCPUs (AMD EPYC, Intel Xeon).", "single points of a free atom or molecule in VASP, in several spin states (r²SCAN, r²SCAN+rVV10, PBEsol, RPBE) (2 atoms): 40 s on 16 vCPUs (AMD EPYC).", "r²SCAN single point in VASP, with Bader's charges by critic2 (110 atoms): 84 s on 32 vCPUs (AMD EPYC).", "single points in VASP (r²SCAN, HSE06), 2 runs (108 to 110 atoms): 361 to 745 s each on 32 vCPUs (AMD EPYC).", "single points of a free atom or molecule in VASP, in several spin states (r²SCAN, HSE06) (2 atoms): 35 s on 16 vCPUs (Intel Xeon)."]}